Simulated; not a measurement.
{"formula": "Ag2ZnGeTe4", "space_group": "I-4", "property": "Seebeck coefficient against doping and temperature", "of": {"carriers": "holes"}, "method": {"name": "Boltzmann equation at a constant relaxation time, on HSE06's bands with spin–orbit coupling, as our own script fitted them to its levels and r²SCAN's", "program": "The DFT code and BoltzTraP2 26.3.1", "known_error": "In our tests on 16 doped crystals with gaps under 1 eV in r²SCAN, it missed 66 measured coefficients by 20 μV/K in the median, and nine in ten by under 70."}, "notes": ["BoltzTraP2 interpolated the bands from 239 k-points that symmetry leaves distinct, and misses further points near the edges by about 2 meV.", "Each mass is that of one parabolic band with as many holes and the same conductivity or Seebeck coefficient. Those are of the holes alone, and count the undoped crystal's own among them.", "The values without an axis are for grains of all orientations side by side.", "While one sign of carrier conducts, the coefficient depends on how the relaxation time changes with energy, and not on its length. The second set of values has scattering in proportion to the density of states, which in doped crystals missed measurements by more, nearly always falling short, and sometimes had the wrong sign.", "Doping only moves the Fermi level in the static crystal's bands, which is crude at 10²¹ per cm³. Phonon drag and polarons are left out, and whether the crystal can be so doped or so heated isn't calculated.", "The remaining notes are on the crystal's structure and ground state.", "The ground state's two gaps alone don't show whether spin–orbit coupling has inverted the bands.", "r²SCAN+rVV10 puts Cu's and Ag's filled d levels too high, so such a compound's gap is typically 0.6 to 1.1 eV too narrow, and can close.", "With spin–orbit coupling a gap in r²SCAN+rVV10 is usually too narrow, unless the bands are inverted, so it needn't be nearer the real one than the gap without."], "caution": "Some of these results are doubtful; see the notes after them.", "structure": {"cell": {"a": 6.319, "c": 12.005}, "sites": [["Ag", "2a", 0, 0, 0], ["Ag", "2c", 0, 0.5, 0.25], ["Zn", "2b", 0, 0, 0.5], ["Ge", "2d", 0, 0.5, 0.75], ["Te", "8g", 0.2305, 0.2534, 0.6242]], "relaxed_in": "r²SCAN+rVV10", "starting_structure": "a calculated one, made by putting other elements into a structure from the Materials Project or the Crystallography Open Database and relaxing it with the learned potential PET-OMat"}, "values": {"net_doping_per_cm3": [1e+18, 1e+19, 1e+20, 1e+21], "seebeck_coefficient_microvolt_per_K": {"300 K": [364, 196, 88, 28], "600 K": [507, 317, 157, 56], "900 K": [376, 386, 210, 82]}, "seebeck_coefficient_with_scattering_by_density_of_states_microvolt_per_K": {"300 K": [263, 98, 39, 1], "600 K": [392, 206, 79, 5], "900 K": [217, 276, 119, 13]}, "seebeck_coefficient_by_axis_microvolt_per_K": {"a": {"300 K": [395, 219, 90, 27], "600 K": [522, 329, 159, 54], "900 K": [358, 391, 211, 78]}, "c": {"300 K": [332, 165, 84, 30], "600 K": [483, 296, 154, 60], "900 K": [410, 378, 210, 87]}}, "conductivity_over_relaxation_time_1e18_per_ohm_m_s": {"300 K": [0.083, 0.74, 6.1, 43], "600 K": [0.066, 0.64, 5.7, 42], "900 K": [0.079, 0.57, 5.3, 39]}, "conductivity_over_relaxation_time_by_axis_1e18_per_ohm_m_s": {"a": {"300 K": [0.064, 0.63, 6.1, 42], "600 K": [0.061, 0.6, 5.7, 41], "900 K": [0.078, 0.56, 5.3, 38]}, "c": {"300 K": [0.12, 0.97, 5.9, 45], "600 K": [0.075, 0.71, 5.7, 43], "900 K": [0.081, 0.6, 5.4, 41]}}, "undoped_seebeck_coefficient_microvolt_per_K": {"600 K": -145, "900 K": -52}, "undoped_seebeck_coefficient_with_scattering_by_density_of_states_microvolt_per_K": {"600 K": -324, "900 K": -151}, "undoped_seebeck_coefficient_by_axis_microvolt_per_K": {"a": {"600 K": -197, "900 K": -94}, "c": {"600 K": -42, "900 K": 42}}, "undoped_conductivity_over_relaxation_time_1e18_per_ohm_m_s": {"600 K": 0.0026, "900 K": 0.057}, "undoped_conductivity_over_relaxation_time_by_axis_1e18_per_ohm_m_s": {"a": {"600 K": 0.0026, "900 K": 0.059}, "c": {"600 K": 0.0026, "900 K": 0.053}}, "undoped_carriers_of_each_sign_per_cm3": {"600 K": 1.6e+16, "900 K": 4.5e+17}, "fermi_level_below_the_valence_band_top_eV": {"300 K": [-0.04, 0.03, 0.15, 0.45], "600 K": [-0.16, -0.03, 0.12, 0.43], "900 K": [-0.29, -0.12, 0.08, 0.41]}, "conductivity_mass_in_electron_masses": {"300 K": [0.34, 0.38, 0.47, 0.65], "600 K": [0.43, 0.44, 0.49, 0.67], "900 K": [0.49, 0.5, 0.53, 0.72]}, "seebeck_mass_in_electron_masses": {"300 K": [0.37, 0.43, 0.67, 0.94], "600 K": [0.56, 0.58, 0.7, 0.95], "900 K": [0.68, 0.69, 0.76, 0.95]}, "highest_power_factor_over_relaxation_time_1e10_W_per_m_K2_s": {"300 K": 4.7, "600 K": 15, "900 K": 29}, "doping_at_that_power_factor_per_cm3": {"300 K": 1e+20, "600 K": 3e+20, "900 K": 4e+20}, "seebeck_coefficient_at_that_power_factor_microvolt_per_K": {"300 K": 85, "600 K": 106, "900 K": 123}, "with_a_coefficient_of_at_least_100_microvolt_per_K": {"highest_power_factor_over_relaxation_time_1e10_W_per_m_K2_s": {"300 K": 4.6}, "doping_at_that_power_factor_per_cm3": {"300 K": 7e+19}, "seebeck_coefficient_at_that_power_factor_microvolt_per_K": {"300 K": 101}}, "gap_of_these_bands_eV": 0.72}, "ground_state": {"method": "r²SCAN+rVV10", "program": "dft", "energy_above_hull_meV_per_atom": 0, "magnetic_order": "none"}, "notes_on_the_results": {"notes": ["The bands are r²SCAN's, corrected by a fit to HSE06's own levels at 35 k-points. Near the edges the fit misses a point that is left out of it by about 3 meV, on average.", "The bands have a gap of 0.72 eV, against a gap of 0.27 eV in r²SCAN with spin–orbit coupling. HSE06 was made self-consistent on a thin k-mesh, which can widen a narrow gap by about 0.05 eV.", "Within 0.3 eV of their top, the valence bands have maxima at Γ (one valley) and at Γ (one valley, 0.11 eV lower).", "The undoped crystal's own electrons and holes change the coefficient by 10 μV/K or more up to 10¹⁸ per cm³ at 900 K, and the second set's often at heavier doping and lower temperature too. Those values hang on the gap, and on giving electrons and holes the same relaxation time.", "The undoped values hang on the gap, and the coefficient above all on the assumption that electrons and holes have the same relaxation time. At 600 K they hold only for a perfect crystal, since a real one's defects can outnumber so few carriers. At 300 K the gap is too wide for the sums to give them.", "The highest power factor is sought among the dopings of 10¹⁷ to 10²¹ per cm³ that give the coefficient the carriers' own sign, and leave the Fermi level within 0.5 eV of the gap. At 300 K its coefficient is under 100 μV/K in size, so the carriers' own conduction of heat would leave a poor thermoelectric."]}, "run_times": {"this_property": ["r²SCAN single point, 2 runs (8 atoms): 8 s (36 k-points) and 25 s (147 k-points) on 4 vCPUs.", "r²SCAN single point with band energies, 2 runs (8 atoms, 5×5×5 k-mesh): 22 s (bands at 3 k-points) and 51 s (bands at 80 k-points) on 4 vCPUs (Intel Xeon).", "r²SCAN+SOC single point with band energies, 8 runs (8 atoms, 75 k-points): from 12 s (bands at 4 k-points) to 53 s (bands at 108 k-points) on 16 vCPUs (AMD EPYC), summing to 3.3 min.", "Gaussian-process model of a hybrid's correction to the bands, 3 runs: 1 s each on 4 vCPUs (AMD EPYC), summing to 3 s.", "HSE06+SOC single point with band energies, 2 runs (8 atoms, 16 k-points, light settings): 4.1 min (bands at 12 k-points) and 7.5 min (bands at 18 k-points) on 16 vCPUs (AMD EPYC).", "BoltzTraP2, band interpolation and Boltzmann transport (8 atoms, 8 bands, 239 irreducible k-points): 8 s on 4 vCPUs (AMD EPYC).", "BoltzTraP2, band interpolation and search for valleys (8 atoms, 8 bands, 239 irreducible k-points): 8 s on 4 vCPUs (AMD EPYC).", "Together these used 4.1 vCPU-hours."]}}